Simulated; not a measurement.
{"formula": "PrOs4B4", "space_group": "P4_2/n", "property": "orbital make-up of the electronic states", "method": {"name": "r²SCAN, with Löwdin's projections of the states", "program": "our DFT code", "known_error": "In our tests on 61 crystals, our DFT code and VASP agreed within 0.05 eV on a centre and 1 point on a share nine times in ten, but another choice of orbitals often changes a share by 10 to 60% of itself, and typically moves a centre by 0.1 eV, or by 0.3 for an early metal's d and 0.7 for a metal's p."}, "notes": ["Our DFT code projects the states on free atoms' orbitals, made orthogonal by Löwdin's method, and our own script averages over energy, so counts and shares are approximate.", "A shell's centre is the mean energy of the middle 80% of its filled states, over all its element's atoms, and its marks are the means around their 10% and 90% points. Its count includes its share of the bonds, so a formally empty shell has one too.", "Energies are from the Fermi level, and states are counted down to −12 eV, or −17 for Pr 5d and B 2p. A shell may have gaps between its marks, so its centre is a mean and needn't be a level. Weight in a distant band can pull a mark far out, and the centre too.", "Densities of states are of both spins, and are converged to about 5%, except beside narrow peaks and in dips. Those at the Fermi level are averaged over about 0.1 eV, so beside a steep edge they take in its tail.", "The rest of the states lies in shells that aren't named, such as most elements' outer s, or in no orbital, as between the atoms. Most metals' empty p shells aren't projected on, so their neighbours' counts and shares take in part of that weight.", "The d shell of Pr is wide enough to take in part of the neighbours' states, so its weight in the filled states and at the Fermi level can be too high.", "These states are calculated without spin–orbit coupling, which would split Os 5d.", "The remaining notes are on the crystal's structure and ground state.", "Pr is calculated as trivalent, with its 4f electrons held in the core, so their moment and levels are left out. Its PAW file is pslibrary's, regenerated with an added f projector that was set by agreement with VASP.", "The ground state's values with spin–orbit coupling are our DFT code's without it, plus the changes that VASP finds in r²SCAN, since our DFT code can't add it with our PAW files that hold 4f electrons in the core."], "values": {"filled_shells": {"Pr 5d": {"electrons_per_atom": 2.1, "centre_eV": -2.96, "lower_mark_eV": -8.2, "upper_mark_eV": -0.5}, "Os 5d": {"electrons_per_atom": 6.8, "centre_eV": -3.5, "lower_mark_eV": -6.9, "upper_mark_eV": -0.8}, "B 2p": {"electrons_per_atom": 2.5, "centre_eV": -4.72, "lower_mark_eV": -8.3, "upper_mark_eV": -1.7}}, "states_at_the_fermi_level_per_eV_per_atom": 0.7, "mean_states_per_eV_per_atom_in_ranges_from_the_fermi_level": {"−1.5 to 0 eV": 0.53, "−0.3 to 0 eV": 0.63, "0 to 0.3 eV": 0.34, "0 to 1.5 eV": 0.29}, "shares_at_the_fermi_level_percent": {"Os 5d": 77, "B 2p": 12, "Pr 5d": 5, "the rest": 7}, "states_at_the_fermi_level_per_eV_per_atom_of_its_element": {"Pr 5d": 0.3, "Os 5d": 1.2, "B 2p": 0.18}}, "structure": {"origin_choice": 2, "cell": {"a": 7.613, "c": 3.986}, "sites": [["Pr", "2a", 0.25, 0.25, 0.25], ["Os", "8g", 0.1044, 0.6442, 0.1395], ["B", "8g", 0.0314, 0.9145, 0.1406]], "relaxed_in": "r²SCAN", "starting_structure": "a calculated one from the Materials Project"}, "ground_state": {"method": "r²SCAN", "program": "our DFT code", "energy_above_hull_meV_per_atom": 0, "magnetic_order_without_4f_moments": "none"}, "notes_on_the_results": {"notes": ["Within 1.5 eV of the Fermi level the density of states, per eV and atom and averaged over about 0.1 eV, is highest (0.76) at −0.05 eV. It stays above half of that from −0.42 to +0.13 eV. Within 1.5 eV of the Fermi level it is lowest (0.076) at +0.40 eV."]}, "run_times": {"this_property": ["Our DFT code, r²SCAN single point with density of states (18 atoms, 225 k-points, 1,377-point k-mesh for the density of states): 67 s on 16 vCPUs (AMD EPYC)."]}}